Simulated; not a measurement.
{"material": "amorphous SiO₂/largely crystalline HfO₂ with an oxide layer of 50% Nd and 50% Sc, at 3.6×10¹⁴ cations/cm²", "family": "thinner and thicker dipole layers between amorphous silica and largely crystalline hafnia", "design": {"dopant": "Sc", "codopant": "Nd", "share": 50, "cations": 4}, "added_cations_1e14_per_cm2": {"Nd": 1.81, "Sc": 1.81}, "method": "Learned potentials made this structure. NEP89 quenched the two films, and PET-MAD relaxed them, and then, with every mass set to 25 u, melted the middle of the stack at 5000 K, held it at 3200 K for 4.5 ps, cooled it to 1400 K in 9 ps and then to 100 K, and relaxed it. r²SCAN in our DFT code at 500 eV (PAW, Γ point, dipole correction) then relaxed it for up to 12 steps, towards 0.12 eV/Å. Atoms tagged 0 stayed where the potentials put them, and those tagged 2 moved as one body. The undoped stacks' and crystalline oxides' values were calculated beforehand in our DFT code, with the same PAW files. A threshold shift is the vacuum step of a blank, which is the same stack with a layer of HfO₂, less this stack's. The learned potential is poor for open 4f shells, so it melted La in place of Nd, and only the DFT relaxation tells the two apart. There Nd is trivalent, with its 4f electrons held in the core, so their levels are left out of the gap. The blank's layer has as many cations as this one. What HSE06 adds to the blank is taken from a blank with eight. No cell was tested for whether bonds still join the silica to the hafnia.", "check_against_measurements": "At this dose the method failed its check. With La, Al and Y, mean shifts from the blank were 0.165 V off, where predicting no shift gives 0.166, though the three came out in the measured order. From the stack with no layer, which wasn't the check's zero, they were 0.05 V off. The measured values were interpolated or scaled from other doses, and the other elements and quantities are unchecked at this one. No measured shift was compared for Nd. Measured with Sc alone, in other stacks: −0.05 V for a whole film of its oxide, with fixed charge taken out (Adachi et al., ECS Transactions 11(4), 157, 2007).", "limits": "There is no silicon channel, gate metal or fixed charge, and the layer was put at the interface by hand. The potentials have no explicit long-range electrostatics. PET-MAD's energies favour large dipoles more than r²SCAN's do, so it probably exaggerates differences between layers. The slab's free faces can set its gap. The melt's height is fixed by an assumed volume for each oxide, which the added thickness mostly repeats.", "note": "This is one small glass. Its step scatters from glass to glass by 0.6 to 1.2 V, depending on the layer, so only the mean of many is a prediction. A state's shares are as our DFT code divides it among the atoms, and another division would give other shares.", "caution": "Some of these results are doubtful; see the notes after them.", "zero_of_the_shifts": "The blank only adds HfO₂ to HfO₂, which should shift nothing, yet its vacuum step lies 0.21 ± 0.05 V from that of the stack with no layer, for an unknown cause. So the zero of these shifts is unsure by about that much, and those from the blank were mostly more negative than the measured ones.", "threshold_shift_of_all_cells_V": {"mean": -0.239, "standard_error": 0.07, "cells": 127, "mean_from_the_stack_with_no_layer": -0.028}, "r2SCAN": {"vacuum_step_hafnia_less_silica_eV": -1.369, "slab_gap_eV": 4.414, "highest_filled_state_shares": {"O": 0.95, "Si": 0.0, "Hf": 0.05, "Nd": 0.0, "Sc": 0.0}, "lowest_empty_state_shares": {"O": 0.34, "Si": 0.02, "Hf": 0.08, "Nd": 0.08, "Sc": 0.48}, "threshold_shift_V": 0.18, "largest_force_left_eV_per_angstrom": 0.092, "dopants": {"Nd": {"effective_coordination_number": 4.04, "oxygen_bond_angstrom": 2.299, "share_of_its_oxygens_on_Si": 0.56, "share_of_its_oxygens_on_Hf": 0.67}, "Sc": {"effective_coordination_number": 4.67, "oxygen_bond_angstrom": 2.067, "share_of_its_oxygens_on_Si": 0.78, "share_of_its_oxygens_on_Hf": 0.44}}, "Si_O_Si_bridges": 42, "oxygens_on_one_Si": 12, "O_O_bonds": 0}, "structure_from_the_learned_potentials": {"cell_angstrom": [10.5, 10.5, 28.0], "elements": "O O Si O O O O O O O Si O O O Si Si O O Si Si O O Si Si O O Si O Si Si O Si Si Si Si Si O Si Si O Si O Si O O O O O Si O O O O O O Si O O O O O O O Si O O Si O O O O O O Hf Hf Hf O O O Hf O O O O O Hf O O O Hf Hf Hf O O O Hf O O O O O Hf O O O O O O O Hf O O O O Hf O Hf O O Hf Hf O O O Hf O O O O O Hf O Hf Hf Hf Hf O Hf O O O Hf O Hf O O O O Nd Nd O O Sc Sc", "tags": "1010001011010010111101101000001110001111111110101111000010000010000101112211222121112211111212222121121221212212111112122111222222211112111222211111111111", "positions_angstrom": [[8.594, 9.005, 10.062], [10.096, 2.97, 6.189], [2.251, 0.179, 11.275], [10.276, 7.886, 8.312], [8.275, 9.634, 7.669], [0.673, 5.413, 7.431], [8.213, 4.679, 10.524], [6.567, 9.819, 5.524], [1.142, 6.154, 9.816], [1.236, 0.787, 12.368], [7.968, 6.648, 6.538], [6.018, 3.223, 10.758], [10.433, 0.871, 7.734], [6.603, 4.826, 8.53], [6.441, 6.734, 12.192], [10.237, 1.318, 6.179], [9.504, 5.15, 13.335], [1.221, 0.697, 14.875], [5.166, 2.188, 15.128], [2.17, 5.485, 10.872], [8.426, 7.992, 5.682], [0.891, 3.202, 13.617], [8.302, 5.602, 14.357], [3.906, 7.888, 8.088], [3.269, 6.617, 11.158], [9.047, 0.356, 5.555], [1.273, 0.52, 8.565], [5.052, 3.951, 6.709], [8.095, 9.594, 6.056], [8.754, 8.41, 8.621], [8.542, 2.068, 10.612], [3.923, 8.067, 11.169], [3.084, 2.563, 9.783], [2.573, 0.771, 6.025], [4.541, 2.48, 7.159], [5.128, 10.182, 6.189], [3.097, 9.354, 11.816], [0.62, 1.612, 13.645], [8.211, 9.172, 11.612], [7.068, 10.28, 11.904], [6.635, 4.577, 10.147], [5.17, 7.845, 12.271], [0.254, 4.36, 12.656], [2.838, 4.077, 10.354], [3.306, 1.386, 10.925], [2.347, 10.496, 7.46], [6.864, 5.893, 13.547], [4.578, 6.407, 7.939], [9.228, 3.455, 10.17], [10.462, 3.678, 11.213], [5.981, 5.847, 10.944], [3.888, 2.02, 17.424], [7.896, 7.128, 8.107], [5.435, 1.147, 6.871], [3.135, 2.264, 6.363], [9.962, 4.317, 7.151], [7.704, 7.676, 12.013], [4.354, 2.448, 8.766], [2.32, 7.533, 7.849], [6.473, 6.124, 6.181], [8.878, 5.3, 6.428], [1.109, 0.936, 5.344], [4.209, 8.445, 9.613], [0.96, 6.769, 8.325], [9.624, 3.639, 8.598], [4.681, 8.892, 7.074], [5.628, 5.337, 7.332], [1.746, 2.047, 9.019], [3.78, 10.468, 5.265], [9.555, 9.341, 12.458], [9.507, 1.434, 13.783], [1.397, 10.177, 9.948], [5.764, 5.653, 20.724], [7.018, 2.151, 22.306], [8.499, 4.11, 17.439], [5.557, 2.084, 18.516], [8.487, 5.655, 20.911], [5.764, 2.151, 20.723], [5.726, 0.402, 22.68], [3.358, 7.424, 16.913], [5.725, 7.408, 22.68], [1.83, 3.93, 18.794], [9.134, 2.141, 17.041], [2.087, 5.709, 16.875], [0.472, 3.903, 22.672], [9.603, 7.403, 21.198], [8.104, 10.488, 15.553], [1.734, 0.606, 18.417], [9.756, 3.876, 19.053], [2.562, 0.788, 16.481], [8.521, 0.109, 17.545], [7.021, 9.15, 22.306], [4.543, 0.31, 19.145], [3.239, 2.154, 20.92], [5.767, 9.148, 20.722], [9.601, 3.903, 21.198], [0.472, 0.402, 22.673], [9.927, 7.397, 19.025], [8.488, 9.152, 20.912], [8.129, 4.281, 15.349], [4.238, 0.782, 15.088], [4.351, 7.406, 21.21], [7.436, 5.984, 17.665], [8.168, 7.401, 22.728], [2.913, 3.903, 22.732], [4.833, 7.4, 19.043], [5.725, 3.905, 22.681], [4.464, 3.931, 18.998], [8.166, 3.903, 22.724], [1.763, 9.152, 22.305], [2.0, 7.49, 18.669], [0.471, 7.403, 22.673], [2.205, 9.268, 16.833], [6.932, 0.574, 18.58], [5.735, 5.522, 18.616], [1.536, 2.583, 16.703], [0.59, 2.31, 18.506], [0.514, 5.647, 20.716], [6.916, 3.702, 18.566], [1.765, 5.651, 22.304], [7.02, 5.653, 22.305], [6.271, 2.133, 16.38], [4.959, 8.866, 16.837], [7.576, 8.741, 17.916], [9.602, 0.404, 21.2], [3.236, 9.156, 20.92], [2.912, 0.404, 22.735], [3.237, 5.655, 20.918], [0.511, 2.151, 20.718], [8.168, 0.402, 22.727], [4.352, 0.404, 21.211], [9.849, 0.384, 19.051], [8.863, 7.316, 17.252], [0.922, 9.216, 18.546], [5.731, 9.263, 18.625], [4.353, 3.905, 21.208], [3.525, 7.747, 14.976], [3.21, 3.985, 17.076], [8.697, 7.01, 15.152], [0.513, 9.148, 20.718], [8.484, 2.152, 20.911], [1.765, 2.152, 22.304], [2.911, 7.403, 22.733], [0.889, 5.732, 18.584], [6.295, 2.074, 13.867], [1.452, 5.378, 12.32], [10.013, 9.109, 17.012], [9.952, 5.57, 17.152], [10.006, 9.41, 14.526], [5.06, 9.122, 14.535], [4.581, 5.659, 17.022], [4.153, 3.431, 15.278], [6.956, 1.776, 11.716], [8.028, 1.976, 15.061]]}, "structure_after_r2SCAN": {"cell_angstrom": [10.5, 10.5, 28.0], "elements": "O O Si O O O O O O O Si O O O Si Si O O Si Si O O Si Si O O Si O Si Si O Si Si Si Si Si O Si Si O Si O Si O O O O O Si O O O O O O Si O O O O O O O Si O O Si O O O O O O Hf Hf Hf O O O Hf O O O O O Hf O O O Hf Hf Hf O O O Hf O O O O O Hf O O O O O O O Hf O O O O Hf O Hf O O Hf Hf O O O Hf O O O O O Hf O Hf Hf Hf Hf O Hf O O O Hf O Hf O O O O Nd Nd O O Sc Sc", "tags": "1010001011010010111101101000001110001111111110101111000010000010000101112211222121112211111212222121121221212212111112122111222222211112111222211111111111", "positions_angstrom": [[8.512, 9.003, 10.044], [10.096, 2.97, 6.189], [2.292, 0.16, 11.225], [10.276, 7.886, 8.312], [8.275, 9.634, 7.669], [0.673, 5.413, 7.431], [8.21, 4.643, 10.531], [6.567, 9.819, 5.524], [1.147, 6.144, 9.809], [1.256, 0.791, 12.27], [7.968, 6.648, 6.538], [5.988, 3.228, 10.731], [10.433, 0.871, 7.734], [6.603, 4.826, 8.53], [6.444, 6.703, 12.15], [10.237, 1.318, 6.179], [9.511, 5.094, 13.231], [1.251, 0.63, 14.75], [5.198, 2.157, 14.935], [2.186, 5.48, 10.852], [8.426, 7.992, 5.682], [0.951, 3.18, 13.563], [8.311, 5.56, 14.237], [3.906, 7.888, 8.088], [3.282, 6.618, 11.122], [9.047, 0.356, 5.555], [1.273, 0.52, 8.565], [5.052, 3.951, 6.709], [8.095, 9.594, 6.056], [8.754, 8.41, 8.621], [8.527, 2.038, 10.57], [3.938, 8.059, 11.146], [3.096, 2.556, 9.787], [2.573, 0.771, 6.025], [4.541, 2.48, 7.159], [5.128, 10.182, 6.189], [3.134, 9.352, 11.801], [0.661, 1.597, 13.554], [8.181, 9.148, 11.603], [7.002, 10.216, 11.918], [6.636, 4.568, 10.134], [5.187, 7.828, 12.234], [0.29, 4.326, 12.603], [2.857, 4.069, 10.352], [3.36, 1.362, 10.903], [2.347, 10.496, 7.46], [6.856, 5.809, 13.462], [4.578, 6.407, 7.939], [9.227, 3.427, 10.159], [10.485, 3.632, 11.172], [5.984, 5.862, 10.88], [3.927, 2.007, 17.231], [7.896, 7.128, 8.107], [5.435, 1.147, 6.871], [3.135, 2.264, 6.363], [9.962, 4.317, 7.151], [7.71, 7.648, 12.026], [4.354, 2.448, 8.766], [2.32, 7.533, 7.849], [6.473, 6.124, 6.181], [8.878, 5.3, 6.428], [1.109, 0.936, 5.344], [4.226, 8.461, 9.599], [0.96, 6.769, 8.325], [9.624, 3.639, 8.598], [4.681, 8.892, 7.074], [5.628, 5.337, 7.332], [1.747, 2.035, 9.043], [3.78, 10.468, 5.265], [9.553, 9.342, 12.372], [9.557, 1.418, 13.677], [1.433, 10.139, 9.917], [5.826, 5.613, 20.517], [7.081, 2.111, 22.098], [8.54, 4.082, 17.285], [5.6, 2.052, 18.31], [8.549, 5.615, 20.704], [5.827, 2.112, 20.516], [5.789, 0.362, 22.473], [3.391, 7.389, 16.642], [5.787, 7.368, 22.473], [1.881, 3.897, 18.569], [9.148, 2.106, 16.848], [2.116, 5.674, 16.636], [0.534, 3.864, 22.465], [9.665, 7.364, 20.992], [8.143, 10.453, 15.386], [1.784, 0.568, 18.239], [9.815, 3.835, 18.862], [2.622, 0.748, 16.328], [8.563, 0.068, 17.381], [7.083, 9.11, 22.098], [4.58, 0.262, 18.922], [3.301, 2.114, 20.713], [5.829, 9.109, 20.515], [9.664, 3.864, 20.99], [0.535, 0.363, 22.466], [9.993, 7.37, 18.829], [8.551, 9.113, 20.705], [8.137, 4.24, 15.22], [4.28, 0.746, 14.892], [4.413, 7.366, 21.003], [7.484, 5.955, 17.51], [8.23, 7.362, 22.522], [2.976, 3.864, 22.525], [4.888, 7.365, 18.852], [5.788, 3.866, 22.474], [4.503, 3.905, 18.793], [8.228, 3.864, 22.517], [1.826, 9.112, 22.098], [2.059, 7.439, 18.456], [0.534, 7.364, 22.466], [2.265, 9.229, 16.662], [6.965, 0.543, 18.377], [5.762, 5.495, 18.41], [1.573, 2.523, 16.505], [0.645, 2.27, 18.307], [0.577, 5.608, 20.509], [6.943, 3.669, 18.371], [1.827, 5.611, 22.097], [7.082, 5.614, 22.098], [6.292, 2.084, 16.19], [5.046, 8.79, 16.602], [7.634, 8.713, 17.763], [9.664, 0.364, 20.992], [3.299, 9.116, 20.713], [2.975, 0.364, 22.528], [3.299, 5.615, 20.711], [0.574, 2.112, 20.511], [8.23, 0.362, 22.52], [4.415, 0.364, 21.004], [9.908, 0.345, 18.852], [8.897, 7.282, 17.075], [0.977, 9.159, 18.353], [5.774, 9.216, 18.414], [4.415, 3.866, 21.001], [3.528, 7.746, 14.735], [3.253, 3.97, 16.854], [8.706, 6.976, 15.001], [0.576, 9.109, 20.511], [8.547, 2.113, 20.704], [1.828, 2.113, 22.097], [2.973, 7.364, 22.526], [0.944, 5.697, 18.375], [6.329, 2.06, 13.693], [1.472, 5.367, 12.296], [10.06, 9.064, 16.82], [9.991, 5.539, 16.965], [10.036, 9.463, 14.434], [5.116, 9.149, 14.344], [4.62, 5.63, 16.806], [4.187, 3.397, 15.07], [6.906, 1.723, 11.606], [8.06, 1.96, 14.919]]}, "notes_on_the_results": {"known_limit": "Where our DFT code holds a lanthanide's 4f shell in the core, it uses pslibrary's PAW files with an added f projector. That projector was set by agreement with VASP, so a repeat in VASP isn't wholly independent. "}, "run_times": ["melt and quench of 2 cells with the learned potential PET-MAD, 64 runs (154 atoms): 2,997 to 4,966 s each on 4 vCPUs (AMD EPYC, Intel Xeon).", "r²SCAN relaxation in our DFT code, 128 runs (154 atoms): 98 to 805 s each on 16 vCPUs (AMD EPYC, Intel Xeon).", "HSE06 single point in our DFT code, 4 runs (154 atoms): 372 to 585 s each on 16 vCPUs (AMD EPYC)."]}